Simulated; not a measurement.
{"formula": "Ba2InRuO6", "space_group": "P-3m1", "property": "altermagnetism and spin splitting", "method": {"name": "r²SCAN", "program": "dft", "known_error": "Its classing of a given order agreed with a second analysis for all 137 antiferromagnets in our tests, so it is as sure as the calculated order and structure."}, "notes": ["These values belong to the calculated collinear order, which may well not be the real one, and another order would have others.", "The remaining notes are on the crystal's structure and ground state.", "A real form can lie above another if it is made at high pressure or temperature. DFT can also misrank two forms, as r²SCAN puts rutile above anatase, and hcp Co above bcc.", "r²SCAN can choose the wrong magnetic order, or give one to a crystal that really has none."], "caution": "The crystal's structure or ground state is in some doubt; see the notes after the results.", "values": {"is_altermagnet": false, "largest_spin_moment_within_a_sphere_μB": 1.59}, "structure": {"cell": {"a": 5.862, "c": 14.509}, "sites": [["Ba", "2c", 0, 0, 0.2473], ["Ba", "2d", "1/3", "2/3", 0.0946], ["Ba", "2d", "1/3", "2/3", 0.4019], ["In", "1a", 0, 0, 0], ["In", "2d", "1/3", "2/3", 0.6514], ["Ru", "1b", 0, 0, 0.5], ["Ru", "2d", "1/3", "2/3", 0.8431], ["O", "6i", 0.1561, 0.8439, 0.5778], ["O", "6i", 0.1728, 0.8272, 0.9155], ["O", "6i", 0.513, 0.487, 0.2427]], "relaxed_in": "r²SCAN", "starting_structure": "a measured one from the Crystallography Open Database"}, "ground_state": {"method": "r²SCAN", "program": "dft", "energy_above_hull_meV_per_atom": 29, "magnetic_order": "antiferromagnetic"}, "notes_on_the_results": {"notes": ["In the calculated order, spins are opposed in 2/3 of the Ru2–Ru2 pairs at 5.67 Å and in 2/3 of the Ru1–Ru1 pairs at 5.86 Å. An element's sites are numbered as they come in the structure. The real crystal's pattern can be another.", "It isn't an altermagnet, since a translation takes one spin's atoms to the other's, which makes the two spins' bands the same at every k-point. None of the orders that were searched is one.", "The remaining notes are on the crystal's structure and ground state.", "The crystal lies 29 meV per atom above another structure of this formula, one from Alexandria in space group Fm-3m.", "Without a U, the gap in r²SCAN of a compound with moments on an open d shell can be several times too narrow.", "The ground state leaves out spin–orbit coupling, which is strong on Ru, and can change or remove the moments, and with them the order and any gap."]}}